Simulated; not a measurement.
{"step": "Ti(N(CH3)2)2Cl2* → Ti(N(CH3)2)Cl2* + N(CH3)2*", "covered_by": "CH3CH(CH2)CH3*, 5 in the cell, or 3.7 a nm²", "abbreviations": {"CH3CH(CH2)CH3": "isobutyl, C4H9"}, "face": "γ-TiAl(110)", "about": "Part of a network of reactions for the thermal atomic layer deposition of TiAl on itself. The slab was cut from the crystal at rev-vdW-DF2's lattice (a = 2.808, c = 4.064 Å), and is 8.4 Å thick, with its lowest 57% of atoms held and Al outermost. Its indices are those of the usual four-atom cell, whose a is √2 times that one. In rev-vdW-DF2 it had the lowest surface energy, by only 1 to 3%, of 8 endings of 5 low-index faces that aren't polar, each in its smallest cell, at chemical potentials midway between those of the film's equilibria with its two neighbouring solids. In rev-vdW-DF2's tests of this slab with Cl, CO and an adatom, a finer k-mesh than the energies' moved an energy of adsorption by up to 0.02 eV (1.3%), a wider cell (where the site was the same) by 0.02 eV (1.4%), and more held layers by 0.09 eV (6.0%), where the percentages are of those energies' mean size. The film is taken to be this form of the crystal, though it may grow in another, or be amorphous. The clean slab has no moment in rev-vdW-DF2, but r²SCAN+rVV10 has a magnetic state that is 5 meV an atom lower, which isn't used.", "method": "Plane-wave PAW DFT in our DFT code. rev-vdW-DF2 made the structures and vibrations, from starts that learned potentials proposed, and r²SCAN+rVV10, optB88-vdW and RPBE are single points on those structures. optB88-vdW is close kin to rev-vdW-DF2, so their agreement shows little. RPBE has no dispersion, so it binds large fragments too weakly, to the slab and to each other. A star marks what is adsorbed. Energies are electronic, with no zero-point energy unless they say so. PET-MAD ran with D3 dispersion. The slab is Al48Ti36, with its lowest 48 atoms held, in a cell of 1.37 nm² by 27.5 Å, with a dipole correction. Its k-mesh is 2×2 shifted for structures and 3×3 for energies, which are extrapolated from a Gaussian smearing of 0.2 eV. Each energy had a search for lower electronic states. rev-vdW-DF2's also tested for a magnet, and the other methods have spin only where it found one. In a bond or a structure the slab's atoms are marked (s) and the layer's (l), and z is from the slab's highest atom under the layer alone. Atoms count as bonded within 1.22 times the sum of their covalent radii plus 0.1 Å, and hollows of different stacking aren't told apart. Wavenumbers are with the slab held still, so by the reduced mass the stretch of a bond to one of its atoms is too low, by up to about half where that atom is much the lighter. The layer is held still too, so the stretch of a heavy atom's bond to one of its light atoms can be several times too low. The layer's copies are spectators, and whatever the equation names is added to them. Every structure has that same count, which stay whole on the slab but are arranged anew, and its energy is taken against the layer alone, as its own search arranged it, which needn't be the lowest way. What is added can squeeze the spectators into the rest of a small cell, which can cost more than on a wide face at this coverage. Only a metal atom that is added, bare or in a complex, may bond to spectators, and not if one of its ligands is their like. Any other bond to one counts as another species, and so as another step. Whether such a layer would form, or last at a process's temperature, isn't tested here. Each reactant and product is at its lowest found, in a cell of its own with the whole layer. But Ti(N(CH3)2)2Cl2* was sought by landing the free molecule, so a lower form may lie behind a barrier. A path may pass through such a form, and the values still count from the given one.", "the_layer_alone_in_rev-vdW-DF2": {"copies_by_their_bonds": {"C to 1 Al": 4, "C to 1 Al; C to 1 Al and 2 Ti; H to 1 Ti (×2)": 1}, "it_rebuilds_the_face": "It moves atoms of the slab by up to about 1.4 Å."}, "search": "The learned potential PET-MAD began 18 scans and 40 guesses with the bonds half made, tried tops in 80 further arrangements of the spectators, and refined the lowest. DFT tried 3 of its lowest paths, and a lower one may exist. Moves between sites, of the spectators too, are taken to be faster than the step.", "known_errors": ["Against 15 barriers of small molecules on Ru, Rh, Ir and NiAl, derived from measurements (three are those of functionals that match molecular beams, one of them RPBE), the mean absolute error was 0.41 eV (46% of the mean size) in rev-vdW-DF2, 0.50 (55%) in r²SCAN+rVV10, 0.35 (39%) in optB88-vdW and 0.16 (18%) in RPBE. On average rev-vdW-DF2 put the 7 from the gas 0.56 eV (77%) too low, the 5 splittings on the surface 0.29 eV (31%) too low and the 3 recombinations 0.28 eV (22%) too high. In rev-vdW-DF2, 29 differences between them of over 0.2 eV (0.87 on average) were 58% off, and 86% had the right sign. So rev-vdW-DF2 missed our pass mark (0.2 eV and 25%, with differences under 50% off and 85% right in sign). RPBE met it. Trends between faces are barely tested. No measured case had a halogen, a precursor or a large ligand, or was on Mo or a silicide.", "In all 26 whole reactions that were checked against tabulated enthalpies (of metal halides, carbonyls and RuO₄), all four methods put the way from the gaseous precursor to the film too far uphill, by a mean 1.6 to 1.9 eV a molecule (47% to 57% of the mean size). Their spread doesn't show this error, and how it's shared among the steps is unknown.", "That check is of clean faces. Among spectators only two values were checked, water's binding among O on Ru and CO's barrier to burning among O on Rh (with 0.44 of a layer, against the measured 0.5), and the mean absolute error was 0.18 eV (20% of the mean size) in rev-vdW-DF2, 0.33 (37%) in r²SCAN+rVV10, 0.18 (21%) in optB88-vdW and 0.27 (30%) in RPBE. These are too few for a pass.", "A lower arrangement may exist. A fragment that is no step's reactant has seldom had such a start.", "Of 161 random states and tops on covered faces, a search twice as long from another seed found one lower by over 0.1 eV for 29 (18%), by 1.12 eV at most, and only a higher one for 25. It found one for 1 of the 2 that had none.", "In 14 random cases with no spin in the narrower cells, VASP's r²SCAN+rVV10 gave the saddles' heights over their two ends within 0.008 eV of this program's on average (1.0% of their mean size), and 0.04 eV at worst."], "outcome": "The top is a saddle that was converged on DFT's forces, with a negative curvature along its mode. DFT relaxations from its two sides gave the structures before and after it. Those could stop at 0.05 eV/Å, so either may be a shelf and no true minimum.", "top_above_the_reactants_eV": {"covered": {"rev-vdW-DF2": 2.12, "r²SCAN+rVV10": 2.01, "optB88-vdW": 2.06, "RPBE": 4.79, "range": "2.78 eV, 101% of their mean size (0.11 eV without RPBE)"}, "clean": {"rev-vdW-DF2": 0.67, "r²SCAN+rVV10": 0.75, "optB88-vdW": 0.68, "RPBE": 0.57}}, "top_above_the_free_molecule_eV": {"covered": {"rev-vdW-DF2": 1.58, "r²SCAN+rVV10": 1.45, "optB88-vdW": 1.28, "RPBE": 5.03, "range": "3.75 eV, 161% of their mean size (0.30 eV without RPBE)", "signs": "agree"}, "clean": {"rev-vdW-DF2": -1.66, "r²SCAN+rVV10": -1.75, "optB88-vdW": -1.73, "RPBE": 0.13}}, "rise_of_the_top_from_the_clean_face_eV": {"rev-vdW-DF2": 3.24, "r²SCAN+rVV10": 3.2, "optB88-vdW": 3.01, "RPBE": 4.9, "range": "1.89 eV, 53% of their mean size (0.23 eV without RPBE)", "signs": "agree"}, "entrance": {"about": "A rough estimate of what it costs to get through the layer. PET-MAD pressed the molecule through the layer onto the slab and lifted it off in several ways, and DFT relaxed only the highest point of the lowest one or two, with the height of its centre held and springs that keep its bonds from stretching far, which can raise it. A point whose layer then moved by over 0.8 Å is passed over, so the easiest way in may be lower. It lay 2.3 Å from the slab. That is no saddle, it includes any rearranging of the layer, and the factor has no entropy. In rev-vdW-DF2 it takes 0.8 eV/Å to hold it there, so it's on a steep slope, and the top lies elsewhere. The layer moved by up to 0.7 Å in that relaxation, so a point further in may lie higher.", "above_the_free_molecule_eV": {"rev-vdW-DF2": 1.66, "r²SCAN+rVV10": 1.45, "optB88-vdW": 1.43, "RPBE": 5.23, "range": "3.80 eV, 156% of their mean size (0.23 eV without RPBE)", "signs": "agree"}, "°C": [200, 300, 400], "log10_Boltzmann_factor": {"rev-vdW-DF2": [-17.7, -14.6, -12.4], "r²SCAN+rVV10": [-15.4, -12.7, -10.8], "optB88-vdW": [-15.2, -12.6, -10.7], "RPBE": [-55.7, -46.0, -39.1], "range": [40.5, 33.4, 28.4], "range_without_RPBE": [2.5, 2.0, 1.7]}}, "rates": {"about": "By transition-state theory, at kT/h over the highest in free energy of the top and the two sides, with no tunnelling, diffusion or count of equivalent paths. Where two fragments meet, a constant is per site, and is to be multiplied by both coverages. The adsorbate's atoms vibrate harmonically on a rigid slab, with imaginary modes and those under 50 cm⁻¹ raised to that, which understates the entropy of what is loosely bound. They leave out the layer's own vibrations and the entropy of its arrangements. The products apart have no energy here, so no rise to them is counted.", "°C": [200, 300, 400], "forward": {"rev-vdW-DF2_zero_point_change_to_the_top_eV": 0.06, "rev-vdW-DF2_prefactor_over_the_top_at_300_°C_per_s": "5.5e+08", "log10_rate_constant_per_s": {"rev-vdW-DF2": [-14.4, -10.4, -7.6], "r²SCAN+rVV10": [-13.2, -9.5, -6.8], "optB88-vdW": [-13.7, -9.9, -7.2], "RPBE": [-42.8, -33.9, -27.6], "range": [29.6, 24.4, 20.8], "range_without_RPBE": [1.2, 0.9, 0.8]}}, "from_the_gas": {"about": "Of an ideal gas that is trapped at every collision, and then either leaves or takes this step, on 15 sites a nm². It assumes a free way to where the path begins, which may be a ready hole in the layer, so the real chance may be orders of magnitude lower, as by the entrance's factor.", "collisions_per_site_and_s_at_10_Pa": [5600.0, 5100.0, 4700.0], "log10_chance_per_collision_if_the_way_in_is_free": {"rev-vdW-DF2": [-27.0, -23.9, -21.6], "r²SCAN+rVV10": [-25.7, -22.7, -20.7], "optB88-vdW": [-23.9, -21.3, -19.4], "RPBE": [-63.8, -54.2, -47.5], "range": [39.9, 32.9, 28.1], "range_without_RPBE": [3.1, 2.6, 2.2]}}}, "in_rev-vdW-DF2": {"apart": {"Ti(N(CH3)2)2Cl2*": "it lies clear of the slab"}, "along_the_path": {"before": {"eV_against_the_top_on_the_structures_mesh": -0.66, "parting_Ti1–N15_Å": 2.08, "bonded": "Ti to 2 Al and 1 Ti; N to 1 Al; Cl to 1 Al (×2)"}, "top": {"eV_against_the_top_on_the_structures_mesh": 0.0, "parting_Ti1–N15_Å": 2.85, "bonded": "Ti to 4 Al and 1 Ti; N to 1 Al; Cl to 1 Al (×2)"}, "after": {"eV_against_the_top_on_the_structures_mesh": -0.57, "parting_Ti1–N15_Å": 3.71, "bonded": "Ti to 4 Al and 1 Ti; N to 2 Al; Cl to 1 Al (×2)"}}, "at_the_top": {"bonds_to_the_slab_Å": {"Ti1–Al(s)": [2.85, 3.01, 3.05, 3.19], "Ti1–Ti(s)": [3.0], "N15–Al(s)": [1.89], "Cl20–Al(s)": [2.34], "Cl21–Al(s)": [2.35]}, "own_bonds_Å": {"Ti1–N6": 1.94, "C2–N6": 1.46, "N6–C7": 1.45, "C11–N15": 1.46, "N15–C16": 1.46, "Ti1–Cl20": 2.43, "Ti1–Cl21": 2.36}, "bader_charge_e": -1.23, "bader_charges_e": {"Ti1": 1.49, "C2": 0.32, "N6": -1.07, "C7": 0.34, "C11": 0.3, "N15": -1.46, "C16": 0.29, "Cl20": -0.76, "Cl21": -0.74}, "work_function_eV": {"the_layer_alone": 4.2, "with_it": 4.22}, "wavenumbers_cm-1": "160i 79 91 95 115 128 134 145 166 189 194 206 219 223 237 247 278 280 294 309 323 341 370 389 394 506 548 926 930 1030 1038 1044 1087 1094 1115 1119 1134 1217 1221 1377 1378 1396 1403 1405 1420 1426 1429 1436 1440 1444 1458 2870 2872 2876 2887 2936 2941 2942 2962 3011 3018 3019 3038", "to_the_nearest_spectators_Å": ["H14–H(l) 1.99", "Cl20–H(l) 2.55", "Cl21–H(l) 2.72"], "structure_Å": "Ti1 0.00 0.00 0.97; C2 -0.19 0.09 3.98; H3 -1.25 0.26 3.72; H4 -0.11 -0.88 4.50; H5 0.12 0.88 4.69; N6 0.66 0.09 2.79; C7 2.05 0.11 3.20; H8 2.73 0.12 2.33; H9 2.26 1.01 3.80; H10 2.30 -0.76 3.84; C11 3.16 -2.31 1.61; H12 3.63 -3.28 1.36; H13 3.03 -2.27 2.70; H14 3.86 -1.51 1.30; N15 1.88 -2.15 0.92; C16 0.85 -2.91 1.60; H17 0.73 -2.58 2.65; H18 1.11 -3.99 1.64; H19 -0.11 -2.84 1.07; Cl20 -2.00 -1.21 1.65; Cl21 -1.33 1.90 1.42; Ti(s) -0.18 0.12 -2.02; Al(s) 1.97 1.50 -0.74; Al(s) -2.23 1.54 -0.71; Al(s) -2.25 -1.23 -0.68; Al(s) 1.91 -1.24 -0.75; H(l) 5.61 -2.37 1.67; H(l) -3.16 -3.46 1.94; H(l) 0.23 4.13 1.33"}}, "notes": ["Ti(N(CH3)2)2Cl2* is bound differently on the clean face (Ti to 4 Al and 1 Ti; N to 1 Al (×2); Cl to 1 Al (×2)), so the two faces' values are of unlike states.", "In RPBE the reactant lies above the free molecule at this structure, so barriers and rates from that state mean little there."], "notes_on_the_results": {"doubts": ["Ti(N(CH3)2)2Cl2*, with the layer, moves an atom of the slab by about 1.4 Å, so it doesn't simply lie on the face as that was cut.", "The top, with the layer, moves an atom of the slab by about 0.89 Å, so it doesn't simply lie on the face as that was cut."]}, "run_times": ["a search for a fragment's layers with the learned potential PET-MAD (214 atoms): 9,742 s on 16 vCPUs (AMD EPYC).", "anneals by molecular dynamics, and relaxations with a learned potential, and not DFT (149 atoms): 112 s on one shared H100.", "relaxations with a learned potential, and not DFT (149 atoms): 2 s on one shared H100.", "rev-vdW-DF2 relaxation of a slab in our DFT code, 5 runs (149 atoms): 133 to 330 s each on 16 vCPUs (AMD EPYC).", "rev-vdW-DF2 single point on a slab in our DFT code, with a search for lower electronic states, 2 runs (149 atoms): 248 to 358 s each on 16 vCPUs (AMD EPYC, Intel Xeon).", "a search for a fragment's poses with the learned potential PET-MAD (105 atoms): 1,780 s on 16 vCPUs (AMD EPYC).", "a search for a step's saddles with the learned potential PET-MAD, 2 runs (105 to 170 atoms): 1,184 to 2,312 s each on 16 vCPUs (AMD EPYC, Intel Xeon).", "a search for a fragment's poses among spectators with the learned potential PET-MAD (170 atoms): 4,818 s on 16 vCPUs (AMD EPYC).", "rev-vdW-DF2 search for a saddle and its ends in our DFT code, with the learned potential PET-MAD choosing the steps (170 atoms): 3,206 s on 16 vCPUs (Intel Xeon).", "r²SCAN+rVV10 single point on a slab in our DFT code, with a search for lower electronic states, 2 runs (149 to 170 atoms): 179 to 266 s each on 16 vCPUs (AMD EPYC).", "optB88-vdW single point on a slab in our DFT code, with a search for lower electronic states, 2 runs (149 to 170 atoms): 78 to 82 s each on 16 vCPUs (AMD EPYC).", "RPBE single point on a slab in our DFT code, with a search for lower electronic states, 2 runs (149 to 170 atoms): 63 to 84 s each on 16 vCPUs (AMD EPYC).", "rev-vdW-DF2 single point on a slab in our DFT code, with a search for lower electronic states (170 atoms): 220 s on 32 vCPUs (AMD EPYC).", "rev-vdW-DF2 force constants of an adsorbate by finite differences in our DFT code, 4 runs (170 atoms): 871 to 3,352 s each on 16 vCPUs (AMD EPYC, Intel Xeon)."]}